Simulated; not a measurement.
{"formula": "K5TcO4Cl2", "space_group": "Amm2", "property": "effective masses", "method": {"name": "r²SCAN without spin–orbit coupling or phonons, as the bare bands' conductivity masses, averaged over each edge's carriers at 300 K", "program": "The DFT code and BoltzTraP2 26.3.1"}, "notes": ["A carrier's mass is the harmonic mean over directions.", "The distance to the next band is the least at one k-point, among the states within 0.1 eV of the edge.", "The masses are averaged over magnetic domains.", "The moments are held in their order, which a real crystal may have lost at 300 K. Another order, even of nearly the same energy, can halve or double a heavy mass.", "Values are capped at 50 mₑ. A heavier mass is only rough, and the interpolation's noise can make it far too light.", "The remaining notes are on the crystal's structure and ground state.", "r²SCAN can choose the wrong magnetic order, or give one to a crystal that really has none."], "caution": "Some of these results are doubtful; see the notes after them.", "values": {"electron_mass_mₑ": 4.0, "electron_masses_by_direction_mₑ": {"along b": 3.4, "along c": 4.0, "along a": 4.8}, "electron_density_of_states_mass_mₑ": 4.0, "effective_density_of_conduction_states_at_300_K_per_cm3": 2e+20, "distance_to_the_next_conduction_band_of_its_spin_eV": 0.02, "hole_mass_mₑ": "over 50", "hole_masses_by_direction_mₑ": {"along b": 30, "along c": "over 50", "along a": "over 50"}, "hole_density_of_states_mass_mₑ": 16, "effective_density_of_valence_states_at_300_K_per_cm3": 1.7e+21, "distance_to_the_next_valence_band_of_its_spin_eV": 0.12}, "structure": {"cell": {"a": 8.341, "b": 9.937, "c": 6.604}, "sites": [["K", "2a", 0, 0, 0], ["K", "8f", 0.2931, 0.1837, 0.3918], ["Tc", "2b", 0.5, 0, 0.9017], ["O", "4c", 0.3245, 0, 0.068], ["O", "4e", 0.5, 0.1447, 0.7257], ["Cl", "4d", 0, 0.1976, 0.6561]], "relaxed_in": "r²SCAN", "starting_structure": "a calculated one from the Alexandria database"}, "ground_state": {"method": "r²SCAN", "program": "dft", "energy_above_hull_meV_per_atom": 35, "magnetic_order": "antiferromagnetic"}, "notes_on_the_results": {"notes": ["Holes: 29.9 mₑ along b, 63 along c and 1000 along a, with a harmonic mean of 60. Their density-of-states mass, with all bands and valleys, is 16.3 mₑ. At the edge's own wavevector, the next band of its spin lies 0.13 eV lower. Among the states within 0.1 eV of the edge, that vertical distance falls to about 0.12 eV.", "The gap of these bands, 1.62 eV, is well under HSE06's, 2.79, so their edges may be other states than the real ones, or have other shapes.", "The magnetic cell is twice as large as the crystal's primitive cell. That folds the bands, so the next band can be the same one, brought from another wavevector.", "The remaining notes are on the crystal's structure and ground state.", "Without a U, the gap in r²SCAN of a compound with moments on an open d shell can be several times too narrow."], "on_the_method": {"known_error": "We have no test on magnets or on bands as narrow as its electrons' and holes', whose masses depend strongly on the functional, and whose real carriers often hop as small polarons."}}, "run_times": {"this_property": ["r²SCAN single point with band energies, 6 runs (24 atoms, 72 k-points, spin-polarised): from 13 s (bands at 2 k-points) to 2.1 min (bands at 320 k-points) on 16 vCPUs (AMD EPYC), summing to 6.2 min.", "BoltzTraP2, band interpolation and Boltzmann transport (24 atoms, 14 bands, 220 irreducible k-points): 4 s on 4 vCPUs (AMD EPYC).", "Together these used 1.7 vCPU-hours."]}}